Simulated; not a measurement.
{"material": "Mg₂Cu on CdS(10-10)", "family": "metallic compounds on III–V and II–VI semiconductors", "design": {"semiconductor": "CdS", "face": "(10-10)", "contact": "Mg2Cu"}, "name": "Mg₂Cu on CdS(10-10)", "semiconductor": "CdS", "semiconductor_face": "(10-10)", "contact": "Mg2Cu", "contact_structure": "relaxed from COD 1525235", "contact_space_group": "Fddd", "spin": "none, so any magnetic order is left out", "terminating_element": null, "segregated_element": null, "method": "Periodic cells of alternating semiconductor and contact, each with two interfaces and its own orientation of the contact, which takes the strain. The learned potential PET-MAD chose each cell's endings and arrangement. Our DFT code then relaxed all but the semiconductor's middle in r²SCAN (PAW, 480 eV). A barrier joins r²SCAN's Fermi level to the bulk's HSE06 band edges through the electrostatic potential in that middle, with spin–orbit coupling in the valence edge. It and the interface energy are means of the cell's two interfaces. The interface energy is against the bulk semiconductor and the strained contact, whose strain energy is the learned potential's, at the chemical potentials given, which are in the middle of any range that is left free, and against the pure element for any added atoms. That with no reservoir has each cell at the potentials that favour it least, of those that the two crystals allow. A relaxation has settled once its forces are under 0.12 eV/Å and the next step promises under 0.03 eV, or once they are under 0.35 eV/Å and two steps have gained under 0.03 eV.", "check_against_measurements": {"summary": "This method failed its comparison with measurements on such contacts. Against 47 published barriers of cleanly laid contacts on III–V crystals, nearly all pure metals and two on an antimony-covered face, it was 0.30 eV off (root mean square), and 0.19 eV too low on average. The difference between two contacts on one crystal was 0.22 eV off, which is worse than the 0.17 eV of predicting none, though the difference between two semiconductors under one metal did beat that. These compounds, the ordered alloys and interface energies are unchecked. So these values are this method's, and aren't known to be a real contact's.", "properties": {}}, "notes": ["every interface is clean and at 0 K; the search lets the outer 3 to 4 Å of each crystal mix, which for a reactive metal can take up most or all of the contact, as that may be only 11 Å thick", "the search is short and can miss the lowest arrangement, and the barriers have no image lowering or band bending", "the k-mesh is shifted to leave out the zone's centre, so states at a band's very edge aren't sampled; a negative barrier means that the Fermi level lies in the band, and its size is rough", "VASP supplied the band edges' small steps from the k-mesh to the true extrema, and the spin–orbit shift", "the comparison with measurements above has no II–VI crystal; in a separate one, electron barriers on ZnS, ZnTe and CdTe were nearly 0.4 eV too low"], "caution": "Some of these results are doubtful; see the notes after them.", "electron_barrier_eV": -0.17, "hole_barrier_eV": 2.33, "hse06_band_gap_eV": 2.16, "interface_energy_J_per_m2": -0.82, "interface_energy_with_no_reservoir_J_per_m2": -0.48, "values_are": "means over the cells", "cells_without_a_result": 0, "barrier_standard_error_eV": 0.27, "barrier_standard_error_is": "from the difference between a cell's two interfaces", "chemical_potentials_against_the_elements_eV": {"Cd": -0.81, "S": -0.81, "Mg": -0.07, "Cu": -0.15}, "cells": [{"contact_face": "(001)", "contact_strains_percent": [3.7, -6.8], "area_angstrom2": 113.1, "formula": "Cd57Cu40Mg89S62", "electron_barrier_eV": -0.17, "hole_barrier_eV": 2.33, "interface_energy_J_per_m2": -0.82, "rough_electron_barriers_at_the_semiconductors_upper_and_lower_faces_from_the_field_in_its_middle_eV": [-0.44, 0.11], "depth_of_the_deepest_atom_whose_bonding_differs_from_the_bulks_angstrom": 3.6, "k_mesh": [4, 2, 1], "largest_force_eV_per_angstrom": 0.059, "relaxation_settled": true, "thickest_mixed_layer_angstrom": 7.0, "contact_atoms": 129, "contact_atoms_over_3.6_angstrom_from_the_semiconductors": 76, "structure_from_the_learned_potential": {"lattice_angstrom": [[-8.341, 0.0, 0.0], [-4.17, -13.555, 0.0], [-0.259, 1.537, 47.019]], "species": ["Mg", "Mg", "Mg", "Mg", "Mg", "Cu", "Cu", "Cu", "Cu", "Cu", "Cu", "Cu", "Cu", "Cu", "Cu", "Mg", "Mg", "Cd", "Mg", "Mg", "S", "Cd", "Mg", "Mg", "Cd", "Mg", "Mg", "S", "Mg", "S", "Mg", "S", "S", "S", "S", "Cd", "Mg", "Cd", "Mg", "S", "S", "Mg", "Mg", "Cd", "Cd", "S", "S", "Cd", "Cd", "S", "S", "Cd", "Cd", "S", "Cd", "S", "Cd", "S", "Cd", "S", "Cd", "S", "Cd", "S", "Cd", "S", "Cd", "S", "Cd", "S", "Cd", "S", "Cd", "S", "Cd", "S", "Cd", "S", "Cd", "S", "Cd", "S", "Cd", "S", "Cd", "S", "Cd", "S", "Cd", "S", "Cd", "S", "Cd", "S", "Cd", "S", "Cd", "S", "Cd", "S", "Cd", "S", "Cd", "S", "Cd", "S", "Cd", "S", "Cd", "S", "Cd", "S", "Cd", "S", "Cd", "S", "Cd", "Cd", "Cd", "Cd", "S", "S", "S", "S", "Mg", "Cd", "Cd", "S", "Cd", "S", "S", "S", "Cd", "Mg", "Cd", "S", "S", "S", "S", "Cd", "Mg", "Mg", "Mg", "S", "S", "S", "Mg", "Cd", "S", "S", "Mg", "Cd", "Mg", "Mg", "Mg", "Mg", "Cd", "Cd", "Mg", "Mg", "Mg", "Mg", "Cd", "Cu", "Cu", "Cu", "Cu", "Cu", "Cu", "Cu", "Cu", "Cu", "Cu", "Mg", "Mg", "Mg", "Mg", "Mg", "Mg", "Mg", "Mg", "Mg", "Mg", "Mg", "Mg", "Mg", "Mg", "Mg", "Mg", "Mg", "Mg", "Mg", "Mg", "Cu", "Cu", "Cu", "Cu", "Cu", "Cu", "Cu", "Cu", "Cu", "Cu", "Mg", "Mg", "Mg", "Mg", "Mg", "Mg", "Mg", "Mg", "Mg", "Mg", "Mg", "Mg", "Mg", "Mg", "Mg", "Mg", "Mg", "Mg", "Mg", "Mg", "Cu", "Cu", "Cu", "Cu", "Cu", "Cu", "Cu", "Cu", "Cu", "Cu", "Mg", "Mg", "Mg", "Mg", "Mg", "Mg", "Mg", "Mg", "Mg", "Mg", "Mg", "Mg", "Mg", "Mg", "Mg"], "cartesian_positions_angstrom": [[-7.675, -0.077, -16.283], [-7.67, -5.406, -16.278], [-3.431, -8.098, -16.315], [-3.446, -2.753, -16.245], [-7.601, -10.81, -16.286], [-5.499, -1.384, -15.566], [-3.463, -10.777, -15.613], [-7.639, -8.157, -15.586], [-3.41, -5.467, -15.528], [-7.582, -13.559, -15.458], [-9.712, -9.529, -15.53], [-5.48, -12.11, -15.432], [-5.618, -6.771, -15.414], [-7.555, -2.685, -15.327], [-1.369, -4.057, -15.328], [-9.764, -12.181, -14.772], [-5.564, -4.193, -14.667], [-5.531, -9.396, -14.718], [-9.612, -6.815, -14.572], [-1.371, -1.53, -14.441], [-6.368, -13.016, -13.44], [-3.891, -7.192, -13.432], [-8.323, -9.453, -13.274], [-8.352, -4.092, -13.114], [-2.968, -4.252, -13.15], [-4.15, -11.432, -13.091], [-6.282, -1.712, -13.023], [-10.539, -12.888, -12.544], [-6.498, -6.668, -12.535], [-8.846, -7.22, -12.233], [-8.089, -13.02, -11.598], [-4.344, -2.022, -11.305], [-8.138, -2.477, -11.189], [-3.908, -9.927, -11.116], [-8.334, -10.523, -11.025], [-3.352, -5.892, -10.775], [-10.14, -8.501, -10.467], [-7.705, -0.053, -10.283], [-2.125, -2.046, -10.206], [-5.99, -5.713, -10.288], [-6.06, -13.061, -9.986], [-6.077, -3.316, -10.003], [-6.051, -10.514, -9.985], [-10.523, -11.348, -9.58], [-2.217, -6.395, -8.264], [-10.318, -9.327, -7.99], [-2.095, -2.627, -7.838], [-10.423, -13.587, -7.829], [-6.304, -6.709, -7.933], [-6.197, -9.306, -7.892], [-6.26, -2.573, -7.714], [-2.06, -0.091, -7.427], [-4.1, -10.026, -6.631], [-4.127, -12.618, -6.536], [-8.269, -10.088, -6.62], [-8.384, -12.676, -6.6], [-8.355, -3.508, -6.571], [-8.459, -6.042, -6.736], [-4.171, -3.473, -6.558], [-4.208, -6.004, -6.641], [-8.341, -6.774, -4.214], [-8.341, -9.329, -4.214], [-4.17, -6.774, -4.214], [-4.17, -9.329, -4.214], [-8.341, -13.552, -4.214], [-4.17, -2.551, -4.214], [-4.17, -13.552, -4.214], [-8.341, -2.551, -4.214], [-10.426, -10.163, -3.01], [-10.426, -12.718, -3.01], [-6.256, -10.163, -3.01], [-6.256, -12.718, -3.01], [-6.256, -3.386, -3.01], [-6.256, -5.94, -3.01], [-2.085, -3.386, -3.01], [-2.085, -5.94, -3.01], [-6.256, -6.774, -0.602], [-6.256, -9.329, -0.602], [-2.085, -6.774, -0.602], [-10.426, -9.329, -0.602], [-6.256, -13.552, -0.602], [-2.085, -2.551, -0.602], [-10.426, -13.552, -0.602], [-6.256, -2.551, -0.602], [-8.341, -10.163, 0.602], [-8.341, -12.718, 0.602], [-4.17, -10.163, 0.602], [-4.17, -12.718, 0.602], [-4.17, -3.386, 0.602], [-4.17, -5.94, 0.602], [-8.341, -3.386, 0.602], [-8.341, -5.94, 0.602], [-4.17, -6.774, 3.01], [-4.17, -9.329, 3.01], [-8.341, -6.774, 3.01], [-8.341, -9.329, 3.01], [-4.17, -13.552, 3.01], [-8.341, -2.551, 3.01], [-8.341, -13.552, 3.01], [-4.17, -2.551, 3.01], [-6.256, -10.163, 4.214], [-6.256, -12.718, 4.214], [-10.426, -10.163, 4.214], [-10.426, -12.718, 4.214], [-2.085, -3.386, 4.214], [-2.085, -5.94, 4.214], [-6.256, -3.386, 4.214], [-6.256, -5.94, 4.214], [-2.092, -6.802, 6.571], [-10.421, -9.356, 6.646], [-6.277, -6.807, 6.574], [-6.22, -9.362, 6.66], [-10.46, -13.559, 6.58], [-6.267, -2.561, 6.623], [-6.228, -13.578, 6.588], [-2.073, -2.584, 6.666], [-8.324, -10.256, 7.743], [-4.141, -10.203, 7.816], [-4.195, -3.399, 7.789], [-8.312, -3.438, 7.811], [-8.356, -5.99, 7.8], [-4.182, -5.966, 7.779], [-8.348, -12.796, 7.778], [-4.167, -12.745, 7.873], [-4.22, -6.733, 10.039], [-4.235, -0.167, 10.117], [-8.403, -6.837, 10.152], [-8.321, -9.404, 10.167], [-8.282, -0.204, 10.209], [-4.284, -2.713, 10.276], [-8.234, -2.75, 10.296], [-4.051, -9.224, 10.353], [-6.23, -10.371, 11.173], [-10.313, -10.32, 11.186], [-2.11, -3.572, 11.201], [-6.278, -12.874, 11.224], [-10.407, -12.75, 11.376], [-6.229, -6.14, 11.376], [-2.212, -6.183, 11.423], [-6.238, -3.545, 11.735], [-3.758, -8.135, 12.913], [-2.236, -0.086, 13.508], [-6.736, -7.2, 13.536], [-1.938, -2.574, 13.557], [-5.946, -9.518, 13.569], [-10.42, -9.781, 13.662], [-10.386, -12.403, 13.814], [-9.709, -5.774, 13.973], [-6.1, -3.053, 14.288], [-4.245, -13.232, 14.633], [-8.383, -2.18, 15.124], [-4.085, -6.197, 15.235], [-7.247, -10.644, 15.4], [-3.429, -2.935, 15.397], [-9.387, -8.235, 15.452], [-7.06, -5.092, 15.484], [-4.122, -10.415, 15.662], [-8.44, -13.227, 15.668], [-5.69, -13.338, 16.722], [-5.859, -7.91, 16.77], [-1.667, -5.266, 16.824], [-5.872, -2.451, 16.904], [-9.912, -10.766, 17.091], [-1.595, -2.532, 17.539], [-7.915, -9.225, 17.603], [-3.665, -1.256, 17.642], [-5.82, -10.638, 17.656], [-7.914, -3.859, 17.653], [-5.735, -5.239, 17.704], [-10.008, -13.408, 17.793], [-3.72, -6.62, 17.847], [-9.991, -7.906, 17.877], [-3.729, -11.999, 17.885], [-7.874, -6.532, 18.479], [-3.69, -3.852, 18.491], [-3.732, -9.285, 18.508], [-7.819, -12.088, 18.51], [-7.94, -1.192, 18.562], [-9.328, -9.334, 20.039], [-5.17, -12.0, 20.066], [-5.138, -1.206, 20.011], [-9.322, -3.883, 19.994], [-5.158, -6.581, 20.064], [-6.474, -9.29, 19.947], [-10.615, -12.076, 20.108], [-2.289, -1.198, 20.005], [-6.462, -3.896, 19.986], [-2.279, -6.595, 20.096], [-3.728, -9.333, 21.534], [-7.889, -12.035, 21.536], [-7.893, -1.191, 21.556], [-3.718, -3.902, 21.523], [-7.888, -6.606, 21.524], [-9.974, -10.675, 22.339], [-5.81, -13.393, 22.338], [-5.802, -2.549, 22.315], [-1.63, -5.243, 22.33], [-5.808, -7.973, 22.306], [-7.882, -9.325, 22.308], [-3.726, -12.036, 22.356], [-3.718, -1.193, 22.333], [-7.888, -3.896, 22.319], [-3.723, -6.611, 22.346], [-9.971, -7.969, 23.111], [-5.81, -10.679, 23.128], [-9.97, -13.393, 23.134], [-1.638, -2.55, 23.125], [-5.807, -5.254, 23.114], [-8.534, -10.682, 24.631], [-4.371, -13.395, 24.652], [-4.371, -2.547, 24.628], [-8.54, -5.253, 24.622], [-4.37, -7.973, 24.614], [-11.405, -10.687, 24.639], [-7.236, -13.394, 24.652], [-7.238, -2.544, 24.633], [-3.07, -5.255, 24.63], [-7.24, -7.966, 24.61], [-9.968, -13.399, 26.151], [-1.634, -2.535, 26.149], [-5.806, -5.246, 26.13], [-9.974, -7.965, 26.124], [-5.806, -10.692, 26.147], [-7.887, -12.034, 26.958], [-7.891, -1.19, 26.958], [-3.722, -3.892, 26.932], [-7.889, -6.604, 26.904], [-3.719, -9.328, 26.903], [-9.964, -10.683, 26.937], [-5.799, -13.392, 26.974], [-5.798, -2.546, 26.936], [-1.63, -5.238, 26.923], [-5.804, -7.968, 26.908], [-3.706, -12.036, 27.73], [-3.713, -1.189, 27.752], [-7.883, -3.895, 27.727], [-3.718, -6.602, 27.692], [-7.89, -9.31, 27.71], [-9.309, -12.019, 29.276], [-0.964, -1.172, 29.335], [-5.153, -3.907, 29.264], [-9.325, -6.582, 29.198], [-5.163, -9.335, 29.181], [-6.455, -12.025, 29.265], [-6.448, -1.211, 29.234], [-2.276, -3.852, 29.22], [-6.44, -6.595, 29.181], [-10.619, -9.291, 29.17]]}, "structure_relaxed_in_r2scan": {"lattice_angstrom": [[-8.341, 0.0, 0.0], [-4.17, -13.555, 0.0], [-0.237, 1.533, 46.987]], "species": ["Mg", "Mg", "Mg", "Mg", "Mg", "Cu", "Cu", "Cu", "Cu", "Cu", "Cu", "Cu", "Cu", "Cu", "Cu", "Mg", "Mg", "Cd", "Mg", "Mg", "S", "Cd", "Mg", "Mg", "Cd", "Mg", "Mg", "S", "Mg", "S", "Mg", "S", "S", "S", "S", "Cd", "Mg", "Cd", "Mg", "S", "S", "Mg", "Mg", "Cd", "Cd", "S", "S", "Cd", "Cd", "S", "S", "Cd", "Cd", "S", "Cd", "S", "Cd", "S", "Cd", "S", "Cd", "S", "Cd", "S", "Cd", "S", "Cd", "S", "Cd", "S", "Cd", "S", "Cd", "S", "Cd", "S", "Cd", "S", "Cd", "S", "Cd", "S", "Cd", "S", "Cd", "S", "Cd", "S", "Cd", "S", "Cd", "S", "Cd", "S", "Cd", "S", "Cd", "S", "Cd", "S", "Cd", "S", "Cd", "S", "Cd", "S", "Cd", "S", "Cd", "S", "Cd", "S", "Cd", "S", "Cd", "S", "Cd", "Cd", "Cd", "Cd", "S", "S", "S", "S", "Mg", "Cd", "Cd", "S", "Cd", "S", "S", "S", "Cd", "Mg", "Cd", "S", "S", "S", "S", "Cd", "Mg", "Mg", "Mg", "S", "S", "S", "Mg", "Cd", "S", "S", "Mg", "Cd", "Mg", "Mg", "Mg", "Mg", "Cd", "Cd", "Mg", "Mg", "Mg", "Mg", "Cd", "Cu", "Cu", "Cu", "Cu", "Cu", "Cu", "Cu", "Cu", "Cu", "Cu", "Mg", "Mg", "Mg", "Mg", "Mg", "Mg", "Mg", "Mg", "Mg", "Mg", "Mg", "Mg", "Mg", "Mg", "Mg", "Mg", "Mg", "Mg", "Mg", "Mg", "Cu", "Cu", "Cu", "Cu", "Cu", "Cu", "Cu", "Cu", "Cu", "Cu", "Mg", "Mg", "Mg", "Mg", "Mg", "Mg", "Mg", "Mg", "Mg", "Mg", "Mg", "Mg", "Mg", "Mg", "Mg", "Mg", "Mg", "Mg", "Mg", "Mg", "Cu", "Cu", "Cu", "Cu", "Cu", "Cu", "Cu", "Cu", "Cu", "Cu", "Mg", "Mg", "Mg", "Mg", "Mg", "Mg", "Mg", "Mg", "Mg", "Mg", "Mg", "Mg", "Mg", "Mg", "Mg"], "cartesian_positions_angstrom": [[-7.69, -0.064, -16.287], [-7.67, -5.406, -16.298], [-3.428, -8.092, -16.306], [-3.472, -2.764, -16.256], [-7.618, -10.804, -16.285], [-5.522, -1.376, -15.567], [-3.464, -10.764, -15.588], [-7.632, -8.145, -15.586], [-3.421, -5.477, -15.522], [-7.617, -13.542, -15.448], [-9.712, -9.524, -15.523], [-5.505, -12.104, -15.45], [-5.605, -6.752, -15.458], [-7.57, -2.683, -15.333], [-1.381, -4.074, -15.378], [-9.792, -12.191, -14.777], [-5.558, -4.194, -14.671], [-5.526, -9.373, -14.698], [-9.614, -6.817, -14.578], [-1.395, -1.528, -14.496], [-6.344, -13.041, -13.427], [-3.882, -7.21, -13.43], [-8.28, -9.442, -13.284], [-8.36, -4.088, -13.137], [-2.938, -4.267, -13.143], [-4.17, -11.444, -13.095], [-6.265, -1.694, -13.043], [-10.546, -12.876, -12.512], [-6.447, -6.635, -12.501], [-8.793, -7.222, -12.236], [-8.094, -13.009, -11.607], [-4.392, -1.941, -11.24], [-8.13, -2.497, -11.169], [-3.9, -9.987, -11.066], [-8.33, -10.51, -11.016], [-3.293, -5.856, -10.825], [-10.156, -8.5, -10.522], [-7.676, -0.094, -10.305], [-2.133, -2.112, -10.274], [-5.949, -5.697, -10.235], [-6.037, -13.071, -9.991], [-6.076, -3.306, -9.999], [-6.058, -10.526, -9.984], [-10.525, -11.357, -9.585], [-2.205, -6.483, -8.297], [-10.314, -9.334, -7.957], [-2.097, -2.614, -7.848], [-10.416, -13.571, -7.838], [-6.293, -6.701, -7.928], [-6.195, -9.311, -7.876], [-6.255, -2.559, -7.694], [-2.067, -0.071, -7.476], [-4.09, -10.039, -6.65], [-4.136, -12.625, -6.523], [-8.27, -10.088, -6.638], [-8.38, -12.67, -6.583], [-8.362, -3.504, -6.608], [-8.45, -6.037, -6.706], [-4.158, -3.48, -6.587], [-4.188, -6.003, -6.624], [-8.341, -6.774, -4.214], [-8.341, -9.329, -4.214], [-4.17, -6.774, -4.214], [-4.17, -9.329, -4.214], [-8.341, -13.552, -4.214], [-4.17, -2.551, -4.214], [-4.17, -13.552, -4.214], [-8.341, -2.551, -4.214], [-10.426, -10.163, -3.01], [-10.426, -12.718, -3.01], [-6.256, -10.163, -3.01], [-6.256, -12.718, -3.01], [-6.256, -3.386, -3.01], [-6.256, -5.94, -3.01], [-2.085, -3.386, -3.01], [-2.085, -5.94, -3.01], [-6.256, -6.774, -0.602], [-6.256, -9.329, -0.602], [-2.085, -6.774, -0.602], [-10.426, -9.329, -0.602], [-6.256, -13.552, -0.602], [-2.085, -2.551, -0.602], [-10.426, -13.552, -0.602], [-6.256, -2.551, -0.602], [-8.341, -10.163, 0.602], [-8.341, -12.718, 0.602], [-4.17, -10.163, 0.602], [-4.17, -12.718, 0.602], [-4.17, -3.386, 0.602], [-4.17, -5.94, 0.602], [-8.341, -3.386, 0.602], [-8.341, -5.94, 0.602], [-4.17, -6.774, 3.01], [-4.17, -9.329, 3.01], [-8.341, -6.774, 3.01], [-8.341, -9.329, 3.01], [-4.17, -13.552, 3.01], [-8.341, -2.551, 3.01], [-8.341, -13.552, 3.01], [-4.17, -2.551, 3.01], [-6.256, -10.163, 4.214], [-6.256, -12.718, 4.214], [-10.426, -10.163, 4.214], [-10.426, -12.718, 4.214], [-2.085, -3.386, 4.214], [-2.085, -5.94, 4.214], [-6.256, -3.386, 4.214], [-6.256, -5.94, 4.214], [-2.091, -6.804, 6.594], [-10.422, -9.356, 6.621], [-6.273, -6.817, 6.592], [-6.217, -9.369, 6.638], [-10.461, -13.568, 6.597], [-6.268, -2.566, 6.612], [-6.23, -13.588, 6.61], [-2.074, -2.592, 6.656], [-8.326, -10.25, 7.746], [-4.137, -10.21, 7.844], [-4.198, -3.412, 7.807], [-8.311, -3.435, 7.839], [-8.352, -5.987, 7.791], [-4.184, -5.977, 7.788], [-8.352, -12.794, 7.773], [-4.168, -12.761, 7.871], [-4.22, -6.762, 10.065], [-4.255, -0.159, 10.148], [-8.403, -6.842, 10.179], [-8.327, -9.411, 10.144], [-8.289, -0.194, 10.26], [-4.298, -2.707, 10.259], [-8.24, -2.742, 10.292], [-4.048, -9.248, 10.287], [-6.223, -10.367, 11.174], [-10.324, -10.289, 11.199], [-2.124, -3.567, 11.226], [-6.296, -12.879, 11.229], [-10.416, -12.72, 11.381], [-6.231, -6.173, 11.376], [-2.216, -6.168, 11.404], [-6.247, -3.58, 11.752], [-3.754, -8.103, 13.059], [-2.264, -0.087, 13.534], [-6.675, -7.218, 13.588], [-1.965, -2.573, 13.558], [-5.899, -9.563, 13.544], [-10.372, -9.742, 13.627], [-10.412, -12.366, 13.851], [-9.744, -5.714, 14.032], [-6.136, -3.052, 14.265], [-4.265, -13.245, 14.597], [-8.4, -2.183, 15.146], [-4.094, -6.202, 15.254], [-7.236, -10.626, 15.44], [-3.438, -2.911, 15.437], [-9.329, -8.218, 15.47], [-7.059, -5.052, 15.512], [-4.127, -10.453, 15.707], [-8.442, -13.223, 15.669], [-5.681, -13.318, 16.744], [-5.856, -7.898, 16.809], [-1.675, -5.252, 16.884], [-5.876, -2.419, 16.964], [-9.892, -10.794, 17.07], [-1.589, -2.527, 17.56], [-7.916, -9.207, 17.612], [-3.657, -1.234, 17.649], [-5.829, -10.635, 17.707], [-7.916, -3.847, 17.653], [-5.747, -5.217, 17.746], [-10.002, -13.399, 17.824], [-3.729, -6.614, 17.861], [-9.999, -7.891, 17.893], [-3.715, -12.006, 17.903], [-7.88, -6.526, 18.501], [-3.698, -3.827, 18.515], [-3.719, -9.281, 18.514], [-7.812, -12.107, 18.521], [-7.944, -1.169, 18.585], [-9.316, -9.348, 20.019], [-5.163, -11.99, 20.074], [-5.121, -1.198, 20.021], [-9.318, -3.891, 20.011], [-5.154, -6.556, 20.08], [-6.472, -9.274, 19.956], [-10.613, -12.078, 20.12], [-2.288, -1.191, 20.011], [-6.477, -3.872, 19.987], [-2.284, -6.598, 20.104], [-3.725, -9.333, 21.532], [-7.89, -12.035, 21.525], [-7.891, -1.197, 21.567], [-3.715, -3.905, 21.524], [-7.891, -6.596, 21.528], [-9.965, -10.668, 22.323], [-5.81, -13.391, 22.326], [-5.797, -2.551, 22.296], [-1.628, -5.249, 22.322], [-5.806, -7.966, 22.288], [-7.88, -9.319, 22.313], [-3.728, -12.034, 22.382], [-3.711, -1.194, 22.351], [-7.885, -3.897, 22.347], [-3.721, -6.612, 22.376], [-9.972, -7.968, 23.114], [-5.81, -10.672, 23.129], [-9.966, -13.393, 23.124], [-1.638, -2.556, 23.136], [-5.803, -5.254, 23.116], [-8.534, -10.685, 24.622], [-4.372, -13.398, 24.649], [-4.376, -2.542, 24.621], [-8.538, -5.251, 24.618], [-4.376, -7.97, 24.617], [-11.398, -10.69, 24.632], [-7.232, -13.397, 24.649], [-7.228, -2.544, 24.622], [-3.058, -5.255, 24.633], [-7.23, -7.968, 24.603], [-9.963, -13.408, 26.131], [-1.633, -2.538, 26.148], [-5.798, -5.256, 26.12], [-9.976, -7.964, 26.119], [-5.807, -10.694, 26.141], [-7.889, -12.035, 26.924], [-7.887, -1.201, 26.931], [-3.718, -3.896, 26.894], [-7.886, -6.617, 26.869], [-3.718, -9.326, 26.88], [-9.962, -10.681, 26.933], [-5.802, -13.388, 26.98], [-5.795, -2.547, 26.929], [-1.619, -5.24, 26.934], [-5.8, -7.977, 26.911], [-3.698, -12.039, 27.706], [-3.721, -1.187, 27.74], [-7.872, -3.902, 27.707], [-3.71, -6.606, 27.682], [-7.89, -9.308, 27.699], [-9.307, -12.017, 29.24], [-0.964, -1.163, 29.302], [-5.135, -3.895, 29.219], [-9.306, -6.581, 29.188], [-5.152, -9.328, 29.167], [-6.459, -12.012, 29.232], [-6.449, -1.212, 29.208], [-2.268, -3.85, 29.192], [-6.428, -6.582, 29.151], [-10.618, -9.284, 29.148]]}}], "notes_on_the_results": {"notes": ["in cell 1 the two interfaces together are rich in the semiconductor's anions, as the search could choose among a face's endings and add atoms; a real contact with fewer to draw on could have another barrier", "at electron barriers under 0.18 eV the Fermi level is inside r²SCAN's own conduction band, whose electrons may hold the barrier up", "in its cell the two crystals have mixed, so the interface isn't abrupt: the barrier there is that of the mixed layer found, and not of the contact's own crystal and face, and the interface energy includes the heat of that reaction, as far as this thin cell and short search let it go", "the search could add or remove atoms at the chemical potentials given, as if from a reservoir, and the interface energy includes what that gained; had the two crystals been their only source, with pure elements left over, the same cells would give −0.48 J/m², or less if those elements reacted in turn", "the calculated gap is 0.2 to 0.4 eV narrower than the measured one"]}, "run_times": ["structure search with the learned potential PET-MAD (248 atoms): 1,534 s on 16 vCPUs (AMD EPYC).", "r²SCAN relaxation in our DFT code (248 atoms): 452 s on 60 vCPUs (Intel Xeon).", "r²SCAN single point in our DFT code (248 atoms): 1,821 s on 60 vCPUs (Intel Xeon)."]}